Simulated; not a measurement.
{"formula": "Hf2MnNi3", "space_group": "P6_3/mmc", "property": "relaxed structure and formation energy", "method": {"name": "r²SCAN", "program": "dft", "known_error": "On magnetic metals in our tests, it missed measured formation enthalpies by 0.08 eV per atom and volumes by 2% on average. Its competing phases and elements may have used any of our builds. Put on one zero, their energies agreed within 0.13 meV per atom in nine of ten, but about one magnetic run in fifty ended in another state."}, "notes": ["A learned potential took the relaxation's first steps, and DFT finished it. No distortion of lower symmetry was looked for, except any that an order of spins or orbitals brings, so the crystal may be unstable against one.", "The values with spin–orbit coupling rest on a further run, with no atom moved and the spins started along c. All the others leave it out.", "The hull is built from a list of measured and predicted phases of these elements, in the same method. Most of those were relaxed by a learned potential and then loosely by DFT, which in a few left the potential's cell as it was.", "In our tests the cohesive energies of 22 transition metals missed by 0.4 eV per atom on average, and a compound carries its elements' errors in proportion.", "The states at the Fermi level are averaged over about 0.1 eV.", "The formation energy is relative to hcp Hf, antiferromagnetic δ-Mn (lower in r²SCAN than its usual form) and ferromagnetic fcc Ni.", "Our list of phases has no other structure of this formula, so none was compared.", "r²SCAN can give a metal moments that are too large, or that the real one lacks, and can choose the wrong order."], "values": {"formation_energy_eV_per_atom": -0.395, "energy_above_hull_meV_per_atom": 35, "cohesive_energy_eV_per_atom": 5.38, "band_gap_eV": 0.0, "states_at_fermi_level_per_eV_per_atom": 0.74, "unenhanced_sommerfeld_coefficient_mJ_per_K2_per_mol_of_atoms": 1.75, "density_g_per_cm3": 11.56, "volume_Å3_per_atom": 14.08, "magnetic_order": "antiferromagnetic", "kind_of_order_is_decided_in_this_method": true, "net_moment_μB_per_formula_unit": 0.0, "formation_energy_with_spin_orbit_eV_per_atom": -0.399, "band_gap_with_spin_orbit_eV": 0.0, "states_at_fermi_level_with_spin_orbit_per_eV_per_atom": 0.73, "dimensions_of_bonding": 3, "is_polar": false, "nearest_neighbours_Å": {"Ni–Ni": 2.44, "Mn–Ni": 2.46, "Hf–Ni": 2.85}, "neighbours": {"Hf": "9 Ni (3 at 2.85 and 6 at 2.89 Å), 3 Mn at 2.90 Å and 4 Hf (1 at 2.99 and 3 at 3.03 Å)", "Mn": "6 Ni at 2.46 Å and 6 Hf at 2.90 Å [icosahedron]", "Ni": "4 Ni (2 at 2.44 and 2 at 2.51 Å), 2 Mn at 2.46 Å and 6 Hf (2 at 2.85 and 4 at 2.89 Å) [icosahedron]"}, "shortest_distances_of_other_pairs_Å": {"Mn–Mn": 3.98}, "lowest_mixture_of_other_formulas": [{"formula": "HfNi", "space_group": "Cmcm", "share_of_atoms": 0.667, "formation_energy_eV_per_atom": -0.5, "structure_is_from": "the Materials Project"}, {"formula": "MnNi", "space_group": "Pm-3m", "share_of_atoms": 0.333, "formation_energy_eV_per_atom": -0.292, "structure_is_from": "the Materials Project"}], "energy_above_that_mixture_meV_per_atom": 35}, "structure": {"cell": {"a": 4.952, "c": 7.954}, "sites": [["Hf", "4f", "1/3", "2/3", 0.0621], ["Mn", "2a", 0, 0, 0], ["Ni", "6h", 0.8308, 0.6616, 0.25]], "relaxed_in": "r²SCAN", "before_relaxation": {"source": "a guess, made by putting other elements into a structure that a learned potential had relaxed, and scaling its cell", "space_group": "P6_3/mmc", "cell": {"a": 4.923, "c": 8.031}, "sites": [["Hf", "4f", "1/3", "2/3", 0.0651], ["Mn", "2a", 0, 0, 0], ["Ni", "6h", 0.8294, 0.6588, 0.25]]}}, "run_times": {"relaxation_and_ground_state": ["The learned potential PET-OMat, first guess at the structure, which DFT may not use (12 atoms): 7 s on 4 vCPUs (Intel Xeon).", "r²SCAN single point, 7 runs (12 atoms, spin-polarised): from 22 s (75 k-points) to 39 s (240 k-points, light settings) on 4 vCPUs (Intel Xeon), summing to 3.6 min.", "r²SCAN single point, 7 runs (spin-polarised): from 22 s (24 atoms, 120 k-points, light settings) to 1.8 min (24 atoms, 350 k-points) on 16 vCPUs, summing to 5.1 min.", "r²SCAN relaxation, 2 runs (spin-polarised, 5 steps): 24 s (12 atoms, 320 k-points) and 57 s (24 atoms, 128 k-points) on 16 vCPUs (Intel Xeon).", "r²SCAN single point with band energies (24 atoms, 350 k-points, bands at 137 k-points, spin-polarised): 2.7 min on 16 vCPUs (Intel Xeon).", "r²SCAN single point with density of states (24 atoms, 54 k-points, 432-point k-mesh for the density of states, spin-polarised): 63 s on 16 vCPUs (Intel Xeon).", "r²SCAN+SOC single point with density of states (24 atoms, 54 k-points, 432-point k-mesh for the density of states): 6.9 min on 16 vCPUs (Intel Xeon).", "Together these used 4.8 vCPU-hours."]}}